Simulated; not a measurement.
{"formula": "VCrP2", "space_group": "Pmc2_1", "property": "orbital make-up of the electronic states", "method": {"name": "r²SCAN, with Löwdin's projections of the states", "program": "our DFT code", "known_error": "In our tests on 61 crystals, our DFT code and VASP agreed within 0.05 eV on a centre and 1 point on a share nine times in ten, but another choice of orbitals often changes a share by 10 to 60% of itself, and typically moves a centre by 0.1 eV, or by 0.3 for an early metal's d and 0.7 for a metal's p."}, "notes": ["Our DFT code projects the states on free atoms' orbitals, made orthogonal by Löwdin's method, and our own script averages over energy, so counts and shares are approximate.", "A shell's centre is the mean energy of the middle 80% of its filled states, over all its element's atoms, and its marks are the means around their 10% and 90% points. Its count includes its share of the bonds, so a formally empty shell has one too.", "Energies are from the Fermi level, and states are counted down to −17 eV. A shell may have gaps between its marks, so its centre is a mean and needn't be a level. Weight in a distant band can pull a mark far out, and the centre too.", "Densities of states are of both spins, and are converged to about 5%, except beside narrow peaks and in dips. Those at the Fermi level are averaged over about 0.1 eV, so beside a steep edge they take in its tail.", "The rest of the states lies in shells that aren't named, such as most elements' outer s, or in no orbital, as between the atoms. Most metals' empty p shells aren't projected on, so their neighbours' counts and shares take in part of that weight.", "The remaining notes are on the crystal's structure and ground state.", "r²SCAN puts the magnetic metals Cr, Fe and Co too low in energy beside many of their compounds, so one that has been made can seem unstable, most of all where that element is among its competing phases.", "r²SCAN can give a metal moments that are too large, or that the real one lacks, and can choose the wrong order."], "caution": "The crystal's structure or ground state is in some doubt; see the notes after the results.", "values": {"filled_shells": {"V 3d": {"electrons_per_atom": 4.0, "centre_eV": -2.1, "lower_mark_eV": -5.7, "upper_mark_eV": -0.4}, "Cr 3d": {"electrons_per_atom": 5.0, "centre_eV": -2.48, "lower_mark_eV": -5.7, "upper_mark_eV": -0.8}, "P 3p": {"electrons_per_atom": 3.8, "centre_eV": -3.8, "lower_mark_eV": -6.0, "upper_mark_eV": -1.7}}, "states_at_the_fermi_level_per_eV_per_atom": 0.068, "mean_states_per_eV_per_atom_in_ranges_from_the_fermi_level": {"−1.5 to 0 eV": 0.65, "−0.3 to 0 eV": 0.21, "0 to 0.3 eV": 0.13, "0 to 1.5 eV": 0.65}, "shares_at_the_fermi_level_percent": {"V 3d": 51, "P 3p": 22, "Cr 3d": 22, "the rest": 5}, "states_at_the_fermi_level_per_eV_per_atom_of_its_element": {"V 3d": 0.14, "Cr 3d": 0.059, "P 3p": 0.03}}, "structure": {"cell": {"a": 3.38, "b": 6.012, "c": 5.564}, "sites": [["V", "2a", 0, 0.0485, 0], ["Cr", "2b", 0.5, 0.4646, 0.0132], ["P", "2a", 0, 0.328, 0.3005], ["P", "2b", 0.5, 0.1721, 0.7179]], "relaxed_in": "r²SCAN", "starting_structure": "a calculated one from the Materials Project"}, "ground_state": {"method": "r²SCAN", "program": "our DFT code", "energy_above_hull_meV_per_atom": 5, "magnetic_order": "antiferromagnetic"}, "notes_on_the_results": {"notes": ["Within 1.5 eV of the Fermi level the density of states, per eV and atom and averaged over about 0.1 eV, is highest (1.13) at +1.35 eV. Within 1.5 eV of the Fermi level it is lowest (0.067) at +0.05 eV.", "The remaining notes are on the crystal's structure and ground state.", "The ground state's bands, in r²SCAN, touch or overlap only slightly, and that functional can close a real gap."]}, "run_times": {"this_property": ["Our DFT code, r²SCAN single point with density of states (16 atoms, 231 k-points, 1,368-point k-mesh for the density of states, spin-polarised): 87 s on 16 vCPUs (AMD EPYC)."]}}